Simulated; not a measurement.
{"formula": "K2Se2O7", "space_group": "C2/c", "property": "Seebeck coefficient against doping and temperature", "of": {"carriers": "electrons"}, "method": {"name": "Boltzmann equation at a constant relaxation time, on r²SCAN's bands with spin–orbit coupling", "program": "The DFT code and BoltzTraP2 26.3.1", "known_error": "In our only tests with gaps over 1 eV in r²SCAN, on three oxides and TiCoSb, whose gaps reach 2.2 eV, it fell short of all 14 measured coefficients, typically by a third."}, "notes": ["BoltzTraP2 interpolated the bands from 65 k-points that symmetry leaves distinct, and misses further points near the edges by about 1 meV.", "Each mass is that of one parabolic band with as many electrons and the same conductivity or Seebeck coefficient.", "The values without an axis are for grains of all orientations side by side. In so low a symmetry the axes are the conductivity's principal ones, which are found anew at each doping and temperature.", "While one sign of carrier conducts, the coefficient depends on how the relaxation time changes with energy, and not on its length. The second set of values has scattering in proportion to the density of states, which in doped crystals missed measurements by more, nearly always falling short, and sometimes had the wrong sign.", "The highest power factor is sought among the dopings of 10¹⁷ to 10²¹ per cm³ that give the coefficient the carriers' own sign, and leave the Fermi level within 0.5 eV of the gap.", "Doping only moves the Fermi level in the static crystal's bands, which is crude at 10²¹ per cm³. Phonon drag and polarons are left out, and whether the crystal can be so doped or so heated isn't calculated.", "The remaining notes are on the crystal's structure and ground state.", "The gap in r²SCAN is typically 20 to 30% too narrow, by our tests."], "caution": "The crystal's structure or ground state is in some doubt; see the notes after the results.", "structure": {"cell": {"a": 12.833, "b": 7.536, "c": 7.499, "beta": 93.84}, "sites": [["K", "8f", 0.1454, 0.1469, 0.3668], ["Se", "8f", 0.1064, 0.321, 0.8717], ["O", "4e", 0, 0.5655, 0.25], ["O", "8f", 0.0557, 0.1988, 0.0216], ["O", "8f", 0.1632, 0.2001, 0.7279], ["O", "8f", 0.174, 0.4889, 0.9462]], "relaxed_in": "r²SCAN", "starting_structure": "a calculated one from the Materials Project"}, "values": {"net_doping_per_cm3": [1e+18, 1e+19, 1e+20, 1e+21], "seebeck_coefficient_microvolt_per_K": {"300 K": [-456, -262, -99, -23], "600 K": [-548, -352, -168, -42], "900 K": [-602, -405, -214, -59]}, "seebeck_coefficient_with_scattering_by_density_of_states_microvolt_per_K": {"300 K": [-402, -212, -62, 3], "600 K": [-492, -296, -117, 3], "900 K": [-543, -346, -157, -4]}, "seebeck_coefficient_by_axis_microvolt_per_K": {"best conducting": {"300 K": [-456, -262, -100, -24], "600 K": [-550, -354, -171, -46], "900 K": [-606, -409, -218, -64]}, "second": {"300 K": [-456, -262, -98, -23], "600 K": [-547, -350, -166, -41], "900 K": [-600, -402, -211, -56]}, "third": {"300 K": [-455, -261, -98, -20], "600 K": [-547, -350, -166, -37], "900 K": [-600, -403, -212, -53]}}, "conductivity_over_relaxation_time_1e18_per_ohm_m_s": {"300 K": [0.036, 0.36, 3.4, 23], "600 K": [0.033, 0.33, 3.2, 22], "900 K": [0.03, 0.3, 2.9, 19]}, "conductivity_over_relaxation_time_by_axis_1e18_per_ohm_m_s": {"best conducting": {"300 K": [0.044, 0.44, 4.1, 31], "600 K": [0.041, 0.41, 3.9, 29], "900 K": [0.038, 0.38, 3.6, 26]}, "second": {"300 K": [0.032, 0.32, 3.0, 20], "600 K": [0.03, 0.3, 2.8, 18], "900 K": [0.027, 0.26, 2.5, 16]}, "third": {"300 K": [0.032, 0.32, 3.0, 19], "600 K": [0.029, 0.29, 2.8, 18], "900 K": [0.026, 0.26, 2.5, 16]}}, "fermi_level_above_the_conduction_band_bottom_eV": {"300 K": [-0.07, -0.01, 0.09, 0.38], "600 K": [-0.2, -0.08, 0.07, 0.37], "900 K": [-0.36, -0.17, 0.02, 0.35]}, "conductivity_mass_in_electron_masses": {"300 K": [0.78, 0.78, 0.83, 1.2], "600 K": [0.84, 0.85, 0.89, 1.3], "900 K": [0.93, 0.94, 0.98, 1.4]}, "seebeck_mass_in_electron_masses": {"300 K": [0.75, 0.75, 0.77, 0.75], "600 K": [0.77, 0.77, 0.78, 0.7], "900 K": [0.78, 0.78, 0.78, 0.66]}, "highest_power_factor_over_relaxation_time_1e10_W_per_m_K2_s": {"300 K": 3.5, "600 K": 9.2, "900 K": 15}, "doping_at_that_power_factor_per_cm3": {"300 K": 5e+19, "600 K": 2e+20, "900 K": 2e+20}, "seebeck_coefficient_at_that_power_factor_microvolt_per_K": {"300 K": -138, "600 K": -140, "900 K": -157}, "gap_of_these_bands_eV": 4.03}, "ground_state": {"method": "r²SCAN", "program": "dft", "energy_above_hull_meV_per_atom": 0, "magnetic_order": "none"}, "notes_on_the_results": {"notes": ["The bands have a gap of 4.03 eV, against a gap of 4.03 eV without spin–orbit coupling.", "Within 0.3 eV of their bottom, the conduction bands have minima at Γ (one valley).", "The remaining notes are on the crystal's structure and ground state.", "Learned potentials relaxed some other structures of this formula and put them higher, and DFT didn't calculate them, so one may still be lower."]}, "run_times": {"this_property": ["r²SCAN+SOC single point with band energies, 2 runs (22 atoms, 3×3×3 k-mesh): 34 s (bands at 39 k-points) and 41 s (bands at 66 k-points) on 16 vCPUs (AMD EPYC).", "BoltzTraP2, band interpolation and Boltzmann transport (22 atoms, 18 bands, 65 irreducible k-points): 6 s on 4 vCPUs (AMD EPYC).", "BoltzTraP2, band interpolation and search for valleys (22 atoms, 18 bands, 65 irreducible k-points): 2 s on 4 vCPUs (AMD EPYC).", "Together these used 21 vCPU-minutes."]}}